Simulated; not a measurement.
{"formula": "Cs(H3PO4)(H2PO4)", "space_group": "P2_1/c", "property": "relaxed structure and formation energy", "method": {"name": "r²SCAN", "program": "dft", "known_error": "On oxides and halides in our tests, it missed measured formation enthalpies by 0.07 eV per atom and volumes by 1% on average. Its competing phases and elements may have used any of our builds. Put on one zero, their energies agreed within 0.13 meV per atom in nine of ten, but about one magnetic run in fifty ended in another state."}, "notes": ["The hull is built from a list of measured and predicted phases of these elements, in the same method. Most of those were relaxed by a learned potential and then loosely by DFT, which in a few left the potential's cell as it was.", "The formation energy leaves out zero-point energy, which matters with so much hydrogen.", "A label such as H1 counts that element's sites, in the structure's order.", "The formation energy is relative to bcc Cs, H₂ molecules, black P (measured enthalpies usually start from red P or else from white P, which lies higher) and O₂ molecules.", "The relaxed crystal is itself among the listed phases, one from the Materials Project.", "The gap in r²SCAN is typically 20 to 30% too narrow, by our tests."], "caution": "Some of these results are doubtful; see the notes after them.", "values": {"formation_energy_eV_per_atom": -1.805, "energy_above_hull_meV_per_atom": 0, "cohesive_energy_eV_per_atom": 4.42, "band_gap_eV": 6.32, "gap_is_direct": false, "least_direct_gap_eV": 6.35, "density_g_per_cm3": 2.72, "volume_Å3_per_atom": 12.52, "magnetic_order": "none", "dimensions_of_bonding": 3, "is_polar": false, "nearest_neighbours_Å": {"H–O": 1.01, "P–O": 1.51, "Cs–O": 3.19}, "neighbours": {"Cs": "10 O at 3.19 to 3.59 Å [1 more O at 3.81 Å]", "H1, H2, H4 and H5": "1 O at 1.01 to 1.02 Å, facing 1 O at 1.52 to 1.57 Å (O–H···O 175 to 179°)", "H3": "2 O at 1.09 and 1.32 Å (174° apart)", "P1 and P2": "4 O at 1.51 to 1.57 Å", "O1 and O8": "1 H at 1.01 to 1.02 Å, 1 P at 1.57 Å and 2 Cs at 3.19 to 3.51 Å", "O2": "1 P at 1.51 Å and 1 Cs at 3.49 Å", "O3, O5 and O6": "1 H at 1.01 to 1.09 Å, 1 P at 1.54 to 1.57 Å and 1 Cs at 3.23 to 3.33 Å", "O4": "1 H at 1.32 Å, 1 P at 1.52 Å and 2 Cs at 3.22 and 3.59 Å", "O7": "1 P at 1.51 Å"}, "lowest_mixture_of_other_formulas": [{"formula": "H3PO4", "space_group": "P2_1/c", "share_of_atoms": 0.5, "formation_energy_eV_per_atom": -1.61, "structure_is_from": "the Materials Project"}, {"formula": "CsH2PO4", "space_group": "P2_1", "share_of_atoms": 0.5, "formation_energy_eV_per_atom": -1.963, "structure_is_from": "the Materials Project"}], "energy_above_that_mixture_meV_per_atom": -18}, "measured": ["Measured on CsP2H5O8 (P-1): volume 12.22 Å³/atom (diffraction)."], "structure": {"cell": {"a": 10.891, "b": 7.775, "c": 9.516, "beta": 96.22}, "sites": [["Cs", "4e", 0.2332, 0.1794, 0.0516], ["H", "4e", 0.0593, 0.5109, 0.84], ["H", "4e", 0.0968, 0.7335, 0.5241], ["H", "4e", 0.2637, 0.5511, 0.2044], ["H", "4e", 0.4244, 0.703, 0.464], ["H", "4e", 0.4299, 0.5134, 0.8288], ["P", "4e", 0.0722, 0.6875, 0.2409], ["P", "4e", 0.4396, 0.6975, 0.1791], ["O", "4e", 0.0592, 0.1172, 0.3172], ["O", "4e", 0.0609, 0.7026, 0.8702], ["O", "4e", 0.1127, 0.6877, 0.6239], ["O", "4e", 0.1611, 0.5376, 0.2664], ["O", "4e", 0.3472, 0.5489, 0.1501], ["O", "4e", 0.4214, 0.6592, 0.5639], ["O", "4e", 0.4322, 0.7143, 0.8188], ["O", "4e", 0.4301, 0.1167, 0.3344]], "relaxed_in": "r²SCAN", "before_relaxation": {"source": "a calculated one from the Materials Cloud three-dimensional crystals database, as copied in the data set Massive Atomic Diversity", "space_group": "P2_1/c", "cell": {"a": 10.922, "b": 7.727, "c": 9.457, "beta": 96.2}, "sites": [["Cs", "4e", 0.2408, 0.1737, 0.0458], ["H", "4e", 0.0651, 0.5122, 0.8373], ["H", "4e", 0.0941, 0.7395, 0.5099], ["H", "4e", 0.2562, 0.5466, 0.2074], ["H", "4e", 0.4181, 0.7179, 0.4517], ["H", "4e", 0.428, 0.5162, 0.8201], ["P", "4e", 0.0699, 0.6915, 0.2339], ["P", "4e", 0.4357, 0.6957, 0.1766], ["O", "4e", 0.0637, 0.1222, 0.3143], ["O", "4e", 0.0669, 0.6926, 0.8655], ["O", "4e", 0.1092, 0.6877, 0.6127], ["O", "4e", 0.1573, 0.5366, 0.2617], ["O", "4e", 0.3468, 0.5406, 0.1552], ["O", "4e", 0.4159, 0.667, 0.5546], ["O", "4e", 0.4223, 0.7041, 0.814], ["O", "4e", 0.4306, 0.1198, 0.3258]]}}, "notes_on_the_results": {"notes": ["DFT reaches this structure both by itself and after a learned potential has taken the relaxation's first steps. No distortion of lower symmetry was looked for, except any that an order of spins or orbitals brings, so the crystal may be unstable against one.", "Learned potentials relaxed some other structures of this formula and put them higher, and DFT didn't calculate them, so one may still be lower. The nearest is in space group P-1, and is estimated to lie about 25 meV per atom higher.", "No moments survive from a start with parallel spins.", "The band gap is indirect, from the zone-boundary point k = (0.5, 0.5, −0.5) to Γ. The least direct gap lies at Γ. Here k is in the reciprocal axes of the conventional cell."]}, "run_times": {"relaxation_and_ground_state": ["The learned potential PET-MAD, first guess at the structure, which DFT may not use (64 atoms): 56 s on 4 vCPUs (AMD EPYC).", "r²SCAN single point, 3 runs (64 atoms): from 19 s (18 k-points, spin-polarised) to 30 s (54 k-points) on 16 vCPUs (AMD EPYC), summing to 70 s.", "r²SCAN relaxation, 2 runs (64 atoms): 23 s (12 k-points, 9 steps) and 29 s (18 k-points, 10 steps) on 16 vCPUs (AMD EPYC).", "r²SCAN single point with band energies, 2 runs (64 atoms, 18 k-points): 12 s (bands at 19 k-points) and 42 s (bands at 58 k-points) on 16 vCPUs (AMD EPYC).", "Together these used 51 vCPU-minutes."]}}